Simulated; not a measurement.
{"formula": "CaCu2Ga2", "space_group": "P4/nmm", "property": "relaxed structure and formation energy", "method": {"name": "r²SCAN", "program": "dft", "known_error": "On alloys and other crystals with few anions or none in our tests, it missed measured formation enthalpies by 0.05 eV per atom and volumes by 1.5% on average. Its competing phases and elements may have used any of our builds. Put on one zero, their energies agreed within 0.13 meV per atom in nine of ten, but about one magnetic run in fifty ended in another state."}, "notes": ["A learned potential took the relaxation's first steps, and DFT finished it. No distortion of lower symmetry was looked for, except any that an order of spins or orbitals brings, so the crystal may be unstable against one.", "The hull is built from a list of measured and predicted phases of these elements, in the same method. Most of those were relaxed by a learned potential and then loosely by DFT, which in a few left the potential's cell as it was.", "In our tests the cohesive energies of 22 transition metals missed by 0.4 eV per atom on average, and a compound carries its elements' errors in proportion.", "The states at the Fermi level are averaged over about 0.1 eV.", "A label such as Cu1 counts that element's sites, in the structure's order.", "The formation energy is relative to fcc Ca, fcc Cu and α-Ga.", "Our list of phases has no other structure of this formula, so none was compared."], "values": {"formation_energy_eV_per_atom": -0.338, "energy_above_hull_meV_per_atom": 22, "cohesive_energy_eV_per_atom": 3.45, "band_gap_eV": 0.0, "states_at_fermi_level_per_eV_per_atom": 0.43, "unenhanced_sommerfeld_coefficient_mJ_per_K2_per_mol_of_atoms": 1.02, "density_g_per_cm3": 5.85, "volume_Å3_per_atom": 17.41, "magnetic_order": "none", "dimensions_of_bonding": 3, "is_polar": false, "nearest_neighbours_Å": {"Cu–Ga": 2.43, "Ca–Cu": 3.16}, "neighbours": {"Ca": "8 Cu (4 at 3.16 and 4 at 3.26 Å) and 8 Ga (4 at 3.19 and 4 at 3.29 Å)", "Cu1": "4 Ga at 2.43 Å, 4 Cu at 2.93 Å and 4 Ca at 3.26 Å [distorted cuboctahedron]", "Cu2": "5 Ga (1 at 2.44 and 4 at 2.48 Å) and 4 Ca at 3.16 Å", "Ga1": "4 Cu at 2.48 Å, 4 Ga at 2.93 Å and 4 Ca at 3.29 Å [distorted cuboctahedron]", "Ga2": "5 Cu (4 at 2.43 and 1 at 2.44 Å) and 4 Ca at 3.19 Å"}, "lowest_mixture_of_other_formulas": [{"formula": "CaGa2", "space_group": "P6_3/mmc", "share_of_atoms": 0.6, "formation_energy_eV_per_atom": -0.601, "structure_is_from": "the Materials Project"}, {"formula": "Cu", "share_of_atoms": 0.4}], "energy_above_that_mixture_meV_per_atom": 22}, "structure": {"origin_choice": 2, "cell": {"a": 4.145, "c": 10.137}, "sites": [["Ca", "2c", 0.25, 0.25, 0.2482], ["Cu", "2a", 0.75, 0.25, 0], ["Cu", "2c", 0.25, 0.25, 0.6343], ["Ga", "2b", 0.75, 0.25, 0.5], ["Ga", "2c", 0.25, 0.25, 0.8751]], "relaxed_in": "r²SCAN", "before_relaxation": {"source": "a calculated one from the Alexandria database", "space_group": "P4/nmm", "origin_choice": 2, "cell": {"a": 4.167, "c": 10.385}, "sites": [["Ca", "2c", 0.25, 0.25, 0.2489], ["Cu", "2a", 0.75, 0.25, 0], ["Cu", "2c", 0.25, 0.25, 0.636], ["Ga", "2b", 0.75, 0.25, 0.5], ["Ga", "2c", 0.25, 0.25, 0.8724]]}}, "notes_on_the_results": {"notes": ["The relaxed crystal is itself among the listed phases, one from Alexandria.", "No lower state came from starting with parallel spins."]}, "run_times": {"relaxation_and_ground_state": ["The learned potential PET-MAD, first guess at the structure, which DFT may not use (10 atoms): 18 s on 4 vCPUs (Intel Xeon).", "r²SCAN single point, 5 runs (10 atoms): from 3 s (196 k-points, light settings) to 22 s (64 k-points, spin-polarised) on 4 vCPUs, summing to 67 s.", "r²SCAN relaxation (10 atoms, 256 k-points, 6 steps): 38 s on 4 vCPUs (Intel Xeon Platinum 8259CL).", "r²SCAN relaxation (10 atoms, 486 k-points, 5 steps): 9 s on 16 vCPUs (AMD EPYC).", "r²SCAN single point with band energies (10 atoms, 256 k-points, bands at 126 k-points): 32 s on 4 vCPUs (Intel Xeon Platinum 8488C).", "Together these used 13 vCPU-minutes."]}}